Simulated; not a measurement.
{"material": "amorphous SiO₂/largely crystalline HfO₂ with an oxide layer of Bi, at 10.9×10¹⁴ cations/cm²", "family": "thinner and thicker dipole layers between amorphous silica and largely crystalline hafnia", "design": {"dopant": "Bi", "codopant": null, "share": 50, "cations": 12}, "added_cations_1e14_per_cm2": {"Bi": 10.88}, "method": "Learned potentials made this structure. NEP89 quenched the two films, and PET-MAD relaxed them, and then, with every mass set to 25 u, melted the middle of the stack at 5000 K, held it at 3200 K for 4.5 ps, cooled it to 1400 K in 9 ps and then to 100 K, and relaxed it. r²SCAN at 500 eV (PAW, Γ point, dipole correction) then relaxed it for up to 12 steps, towards 0.12 eV/Å. Atoms tagged 0 stayed where the potentials put them, and those tagged 2 moved as one body. The undoped stacks' and crystalline oxides' values were calculated beforehand in the DFT code, with the same PAW files. A threshold shift is the vacuum step of a blank, which is the same stack with a layer of HfO₂, less this stack's. The blank's layer has as many cations as this one. What HSE06 adds to the blank is taken from a blank with eight. No cell was tested for whether bonds still join the silica to the hafnia.", "check_against_measurements": "At this dose the method failed its check. With La, Al and Y, mean shifts from the blank were 0.37 V off, where predicting no shift gives 0.29, though the three came out in the measured order. From the stack with no layer, which wasn't the check's zero, they were 0.20 V off. The measured values were interpolated or scaled from other doses, and the other elements and quantities are unchecked at this one. No measured shift was compared for Bi.", "limits": "There is no silicon channel, gate metal or fixed charge, and the layer was put at the interface by hand. The potentials have no explicit long-range electrostatics. PET-MAD's energies favour large dipoles more than r²SCAN's do, so it probably exaggerates differences between layers. The slab's free faces can set its gap. The melt's height is fixed by an assumed volume for each oxide, which the added thickness mostly repeats.", "note": "This is one small glass. Its step scatters from glass to glass by 0.6 to 1.2 V, depending on the layer, so only the mean of many is a prediction. A state's shares are as the DFT code divides it among the atoms, and another division would give other shares.", "zero_of_the_shifts": "The blank only adds HfO₂ to HfO₂, which should shift nothing, yet its vacuum step lies 0.41 ± 0.05 V from that of the stack with no layer, for an unknown cause. So the zero of these shifts is unsure by about that much, and those from the blank were mostly more negative than the measured ones.", "threshold_shift_of_all_cells_V": {"mean": -0.987, "standard_error": 0.062, "cells": 127, "mean_from_the_stack_with_no_layer": -0.577}, "r2SCAN": {"vacuum_step_hafnia_less_silica_eV": -0.926, "slab_gap_eV": 3.36, "highest_filled_state_shares": {"O": 0.94, "Si": 0.0, "Hf": 0.04, "Bi": 0.02}, "lowest_empty_state_shares": {"O": 0.43, "Si": 0.0, "Hf": 0.05, "Bi": 0.51}, "threshold_shift_V": 0.833, "largest_force_left_eV_per_angstrom": 0.074, "dopants": {"Bi": {"effective_coordination_number": 3.77, "oxygen_bond_angstrom": 2.19, "share_of_its_oxygens_on_Si": 0.17, "share_of_its_oxygens_on_Hf": 0.63}}, "Si_O_Si_bridges": 45, "oxygens_on_one_Si": 6, "O_O_bonds": 0}, "HSE06_on_that_structure": {"vacuum_step_hafnia_less_silica_eV": -0.971, "slab_gap_eV": 4.263}, "structure_from_the_learned_potentials": {"cell_angstrom": [10.5, 10.5, 31.0], "elements": "O O O O Si O O Si O O O Si O O Si O O Si O O O O O O O O O O Si O Si O Si O O Si O Si O O O O Si O Si O O Si O O Si Si Si O O Si O O O O O Si Si O Si Si O Si Si Si O O O O O O O O O O O Hf Hf O Hf Hf O O O O O O O O O O O O O Hf O Hf O Hf O O O Hf O O O O Hf O O O O O Hf O Hf O Hf Hf Hf Hf Hf Hf Hf Hf O O O Hf Hf O O Hf O O O Hf O Hf O O O Bi O O Bi O Bi O Bi Bi O O Bi O O Bi Bi Bi Bi O O O O O Bi Bi O O", "tags": "101111010100111100110011010010011000100010010101010101110000000101001001112111112221212111222121222222121211122211112212112111112122122222221112111111111111111111111111111111", "positions_angstrom": [[1.301, 1.851, 9.876], [8.316, 8.392, 5.322], [5.365, 3.756, 11.443], [0.462, 3.128, 12.036], [1.782, 2.442, 11.333], [9.833, 5.551, 11.989], [6.318, 6.711, 5.144], [4.263, 3.632, 10.273], [1.421, 1.264, 5.398], [8.396, 0.868, 11.572], [6.534, 1.057, 5.822], [5.37, 5.598, 5.835], [4.032, 9.958, 10.087], [4.328, 4.919, 9.298], [7.434, 10.301, 10.854], [8.363, 3.415, 12.299], [9.181, 1.003, 5.464], [1.27, 0.757, 8.694], [6.732, 9.454, 12.054], [6.574, 1.816, 13.4], [0.269, 9.429, 5.598], [5.67, 9.144, 5.63], [10.312, 7.981, 11.186], [3.459, 7.455, 9.074], [2.613, 5.385, 7.438], [7.715, 7.088, 11.774], [7.86, 4.992, 8.0], [8.038, 2.604, 7.18], [6.346, 7.878, 12.137], [3.978, 0.631, 5.598], [2.709, 4.539, 6.054], [9.057, 6.375, 9.643], [3.752, 8.382, 10.383], [3.137, 3.019, 6.351], [5.168, 0.045, 7.896], [8.206, 8.943, 8.222], [1.07, 9.828, 9.518], [0.126, 0.5, 5.981], [1.202, 4.577, 5.462], [2.591, 0.856, 7.768], [2.785, 3.669, 10.967], [9.595, 8.329, 7.644], [6.825, 8.054, 5.905], [5.016, 7.709, 11.187], [2.78, 1.459, 6.267], [4.361, 2.164, 9.494], [8.992, 4.563, 5.66], [9.203, 6.825, 11.167], [10.44, 6.802, 5.67], [8.83, 6.568, 17.968], [10.389, 5.257, 6.143], [0.926, 9.161, 11.006], [3.793, 6.082, 8.279], [9.132, 1.549, 13.996], [4.041, 1.132, 15.248], [8.084, 1.901, 12.812], [3.939, 5.173, 5.166], [8.042, 10.459, 7.657], [7.034, 8.044, 7.534], [0.086, 0.824, 7.593], [4.993, 6.322, 7.236], [9.786, 8.22, 6.028], [7.77, 4.099, 6.65], [6.345, 0.68, 10.088], [9.235, 4.966, 8.869], [4.912, 0.637, 9.368], [6.305, 4.276, 5.992], [5.329, 0.082, 6.273], [9.677, 3.978, 11.575], [7.97, 1.132, 6.545], [10.423, 5.112, 7.777], [2.387, 8.403, 11.299], [4.771, 3.665, 22.12], [1.935, 3.539, 21.739], [5.796, 7.098, 25.802], [9.971, 7.086, 22.193], [7.202, 2.388, 19.945], [9.947, 1.995, 20.135], [6.67, 0.063, 21.919], [2.119, 5.554, 20.012], [8.559, 1.846, 24.04], [1.839, 8.843, 25.429], [4.425, 0.095, 24.329], [0.565, 7.204, 16.045], [9.673, 3.596, 24.329], [6.097, 5.35, 21.735], [5.837, 5.341, 23.846], [9.982, 3.558, 22.202], [9.926, 8.585, 20.104], [7.88, 9.122, 17.036], [8.238, 7.092, 25.855], [2.987, 0.094, 25.853], [3.31, 5.345, 24.041], [4.759, 5.533, 20.212], [0.546, 7.096, 25.801], [4.505, 1.478, 20.724], [5.796, 3.594, 25.804], [0.589, 8.842, 23.844], [2.987, 3.594, 25.856], [1.838, 5.344, 25.428], [8.238, 0.094, 25.853], [7.091, 8.843, 25.43], [10.031, 5.397, 20.288], [1.839, 1.842, 25.429], [1.997, 7.196, 21.913], [0.587, 5.345, 23.842], [10.029, 0.084, 22.219], [0.659, 8.87, 21.637], [4.768, 7.071, 22.208], [3.31, 1.845, 24.04], [8.561, 8.843, 24.04], [8.558, 5.345, 24.039], [8.723, 7.093, 20.393], [7.038, 8.194, 19.837], [7.346, 3.737, 22.08], [2.066, 8.806, 19.817], [8.238, 3.596, 25.856], [5.837, 1.836, 23.847], [3.475, 7.161, 20.465], [0.586, 1.835, 23.845], [5.088, 6.554, 15.172], [7.382, 6.985, 21.975], [7.09, 1.842, 25.431], [6.211, 8.681, 21.71], [3.201, 0.058, 20.242], [0.91, 5.415, 21.781], [0.72, 1.717, 21.691], [8.709, 3.578, 20.532], [4.424, 3.595, 24.333], [6.232, 1.975, 21.626], [2.987, 7.094, 25.854], [5.838, 8.842, 23.846], [2.046, 0.043, 21.889], [9.675, 0.095, 24.327], [7.09, 5.344, 25.431], [3.31, 8.844, 24.039], [0.547, 3.596, 25.798], [4.425, 7.096, 24.33], [5.797, 0.095, 25.802], [0.546, 0.094, 25.801], [9.622, 9.593, 15.062], [0.279, 2.074, 18.246], [9.456, 3.87, 18.332], [9.675, 7.095, 24.327], [3.807, 7.409, 18.378], [0.471, 10.179, 12.14], [3.157, 6.353, 14.798], [4.902, 3.139, 13.428], [4.554, 9.024, 20.621], [9.507, 3.826, 9.958], [8.92, 7.674, 15.905], [1.563, 3.596, 17.848], [7.483, 4.931, 17.831], [3.778, 10.43, 18.177], [3.475, 3.62, 20.284], [1.452, 7.26, 14.128], [9.371, 1.372, 17.096], [2.439, 1.506, 12.46], [5.955, 8.579, 18.007], [1.844, 1.519, 19.714], [7.456, 5.269, 19.931], [3.407, 1.799, 17.149], [8.142, 0.483, 15.79], [2.5, 8.778, 17.497], [4.224, 9.86, 14.19], [4.478, 8.62, 15.862], [8.104, 9.193, 9.832], [1.544, 1.014, 16.925], [2.164, 9.275, 14.412], [5.914, 7.549, 13.656], [0.611, 5.44, 18.265], [0.784, 0.6, 13.971], [6.217, 6.681, 16.879], [5.624, 4.73, 14.654]]}, "structure_after_r2SCAN": {"cell_angstrom": [10.5, 10.5, 31.0], "elements": "O O O O Si O O Si O O O Si O O Si O O Si O O O O O O O O O O Si O Si O Si O O Si O Si O O O O Si O Si O O Si O O Si Si Si O O Si O O O O O Si Si O Si Si O Si Si Si O O O O O O O O O O O Hf Hf O Hf Hf O O O O O O O O O O O O O Hf O Hf O Hf O O O Hf O O O O Hf O O O O O Hf O Hf O Hf Hf Hf Hf Hf Hf Hf Hf O O O Hf Hf O O Hf O O O Hf O Hf O O O Bi O O Bi O Bi O Bi Bi O O Bi O O Bi Bi Bi Bi O O O O O Bi Bi O O", "tags": "101111010100111100110011010010011000100010010101010101110000000101001001112111112221212111222121222222121211122211112212112111112122122222221112111111111111111111111111111111", "positions_angstrom": [[1.31, 1.841, 9.876], [8.316, 8.392, 5.322], [5.4, 3.72, 11.411], [0.508, 3.125, 12.022], [1.823, 2.42, 11.331], [9.883, 5.537, 11.975], [6.318, 6.711, 5.144], [4.286, 3.629, 10.255], [1.421, 1.264, 5.398], [8.441, 0.862, 11.533], [6.534, 1.057, 5.822], [5.37, 5.598, 5.835], [4.036, 9.979, 10.075], [4.34, 4.938, 9.305], [7.461, 10.296, 10.85], [8.416, 3.4, 12.314], [9.181, 1.003, 5.464], [1.27, 0.757, 8.694], [6.786, 9.421, 12.05], [6.628, 1.762, 13.352], [0.269, 9.429, 5.598], [5.67, 9.144, 5.63], [10.375, 7.961, 11.19], [3.458, 7.477, 9.025], [2.613, 5.385, 7.438], [7.772, 7.061, 11.73], [7.86, 4.992, 8.0], [8.038, 2.604, 7.18], [6.395, 7.84, 12.054], [3.978, 0.631, 5.598], [2.709, 4.539, 6.054], [9.105, 6.383, 9.623], [3.785, 8.395, 10.33], [3.137, 3.019, 6.351], [5.168, 0.045, 7.896], [8.206, 8.943, 8.222], [1.098, 9.803, 9.47], [0.126, 0.5, 5.981], [1.202, 4.577, 5.462], [2.591, 0.856, 7.768], [2.807, 3.662, 10.94], [9.595, 8.329, 7.644], [6.825, 8.054, 5.905], [5.082, 7.718, 11.073], [2.78, 1.459, 6.267], [4.391, 2.178, 9.449], [8.992, 4.563, 5.66], [9.265, 6.811, 11.147], [10.44, 6.802, 5.67], [9.112, 6.295, 17.632], [10.389, 5.257, 6.143], [0.975, 9.151, 10.964], [3.793, 6.082, 8.279], [9.191, 1.493, 13.962], [4.17, 1.021, 15.026], [8.142, 1.876, 12.79], [3.939, 5.173, 5.166], [8.042, 10.459, 7.657], [7.034, 8.044, 7.534], [0.086, 0.824, 7.593], [4.993, 6.322, 7.236], [9.786, 8.22, 6.028], [7.77, 4.099, 6.65], [6.354, 0.667, 10.101], [9.235, 4.966, 8.869], [4.929, 0.649, 9.363], [6.305, 4.276, 5.992], [5.329, 0.082, 6.273], [9.718, 3.961, 11.569], [7.97, 1.132, 6.545], [10.423, 5.112, 7.777], [2.435, 8.392, 11.26], [5.113, 3.465, 21.83], [2.292, 3.337, 21.45], [6.161, 6.89, 25.517], [10.318, 6.867, 21.894], [7.477, 2.218, 19.663], [10.212, 1.759, 19.883], [7.008, -0.14, 21.626], [2.424, 5.337, 19.683], [8.924, 1.638, 23.754], [2.204, 8.635, 25.143], [4.79, -0.114, 24.044], [0.676, 7.035, 15.775], [10.038, 3.388, 24.044], [6.442, 5.15, 21.464], [6.202, 5.133, 23.561], [10.337, 3.36, 21.905], [10.248, 8.375, 19.822], [8.152, 8.861, 16.81], [8.603, 6.884, 25.569], [3.351, -0.114, 25.567], [3.675, 5.136, 23.755], [5.083, 5.321, 19.936], [0.91, 6.888, 25.515], [4.815, 1.274, 20.469], [6.161, 3.386, 25.518], [0.954, 8.634, 23.558], [3.352, 3.386, 25.571], [2.203, 5.136, 25.143], [8.603, -0.115, 25.567], [7.456, 8.635, 25.144], [10.346, 5.176, 19.98], [2.204, 1.634, 25.143], [2.348, 6.948, 21.647], [0.952, 5.136, 23.557], [10.382, -0.132, 21.922], [1.0, 8.653, 21.357], [5.116, 6.866, 21.916], [3.674, 1.637, 23.754], [8.926, 8.635, 23.754], [8.923, 5.137, 23.753], [9.059, 6.884, 20.128], [7.365, 7.978, 19.568], [7.688, 3.526, 21.821], [2.376, 8.595, 19.601], [8.602, 3.387, 25.57], [6.202, 1.628, 23.561], [3.794, 6.947, 20.191], [0.951, 1.627, 23.559], [5.21, 6.432, 15.103], [7.732, 6.789, 21.717], [7.454, 1.634, 25.145], [6.546, 8.472, 21.442], [3.52, -0.152, 20.002], [1.243, 5.189, 21.486], [1.051, 1.506, 21.409], [9.023, 3.37, 20.264], [4.789, 3.387, 24.047], [6.554, 1.766, 21.357], [3.352, 6.885, 25.568], [6.202, 8.634, 23.56], [2.399, -0.152, 21.649], [10.04, -0.113, 24.042], [7.455, 5.136, 25.145], [3.674, 8.636, 23.754], [0.911, 3.388, 25.513], [4.79, 6.888, 24.044], [6.162, -0.113, 25.516], [0.911, -0.114, 25.515], [9.691, 9.417, 14.735], [0.463, 1.803, 17.984], [9.695, 3.625, 18.061], [10.04, 6.886, 24.042], [4.113, 7.242, 18.114], [0.531, 10.218, 12.044], [3.272, 6.161, 14.825], [4.948, 3.065, 13.386], [4.89, 8.821, 20.337], [9.51, 3.826, 9.957], [9.063, 7.427, 15.6], [1.748, 3.308, 17.47], [7.706, 4.727, 17.591], [4.004, 10.232, 17.932], [3.832, 3.425, 20.004], [1.657, 7.053, 13.932], [9.546, 1.056, 16.886], [2.516, 1.493, 12.432], [6.21, 8.434, 17.829], [2.121, 1.289, 19.443], [7.768, 5.074, 19.674], [3.553, 1.616, 16.956], [8.227, 0.243, 15.613], [2.741, 8.592, 17.248], [4.296, 9.74, 13.986], [4.613, 8.521, 15.684], [8.123, 9.183, 9.829], [1.739, 0.7, 16.704], [2.259, 9.104, 14.265], [5.927, 7.431, 13.534], [0.871, 5.186, 17.946], [0.821, 0.437, 13.967], [6.45, 6.533, 16.73], [5.765, 4.625, 14.589]]}, "run_times": ["melt and quench of 2 cells with the learned potential PET-MAD, 64 runs (174 atoms): 2,103 to 5,799 s each on 4 vCPUs (AMD EPYC, Intel Xeon).", "r²SCAN relaxation, 127 runs (174 atoms): 125 to 728 s each on 16 vCPUs (AMD EPYC, Intel Xeon).", "HSE06 single point, 4 runs (174 atoms): 515 to 901 s each on 16 vCPUs (AMD EPYC)."]}